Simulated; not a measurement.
{"formula": "C24H20BRb", "space_group": "I-42m", "property": "lattice thermal conductivity", "of": {"temperature_K": 300}, "method": {"name": "the phonons' Boltzmann equation with three-phonon, four-phonon and isotope scattering, and wave-like tunnelling between branches, on forces from r²SCAN+rVV10", "program": "The DFT code, phono3py 4.13 and FourPhonon 1.3, with our own scripts for the force constants", "known_error": "Our test against measurement left out runs that failed such a check."}, "notes": ["An element's sites are numbered in the order in which the structure lists them.", "Wavevectors q are in the reciprocal axes of the conventional cell.", "The remaining notes are on the crystal's structure and ground state.", "The gap in r²SCAN+rVV10 is typically 20 to 30% too narrow, by our tests."], "caution": "Some of these results are doubtful; see the notes after them.", "values": {"conductivity_W_per_m_K": null}, "structure": {"cell": {"a": 11.008, "c": 7.984}, "sites": [["Rb", "2a", 0, 0, 0], ["B", "2b", 0, 0, 0.5], ["C", "8i", 0.0824, 0.0824, 0.3729], ["C", "8i", 0.2096, 0.2096, 0.1164], ["C", "16j", 0.0395, 0.1926, 0.3065], ["C", "16j", 0.1014, 0.2554, 0.1812], ["H", "8i", 0.2571, 0.2571, 0.0168], ["H", "16j", 0.0459, 0.2292, 0.6482], ["H", "16j", 0.0644, 0.3398, 0.1328]], "relaxed_in": "r²SCAN+rVV10", "starting_structure": "a measured one from the Crystallography Open Database"}, "ground_state": {"method": "r²SCAN+rVV10", "program": "dft", "energy_above_hull_meV_per_atom": 133, "magnetic_order": "none"}, "notes_on_the_results": {"notes": ["The conductivity isn't settled, since much of the heat would pass by tunnelling between modes, which this method overestimates in a crystal of weakly bound layers, chains or molecules.", "The solution itself came to 1.26 W/(m K), as a mean over directions. That and the figures below may be far off, and count as no values. The force constants were fitted to the forces in 36 randomly displaced supercells, with Born charges found by perturbation theory with r²SCAN.", "By direction, the solution came to 1.20 W/(m K) in the plane of a and b, and 1.39 along c. The lowest isn't settled, since much of it is tunnelling between modes, which this method overestimates across weakly bound layers or chains.", "The heat capacity is 1.34 MJ/(m³ K). In displacements as large as classical thermal motion's, the cubic forces are 12% of the harmonic ones. The strongest bonds set that figure, which says little of a loosely held atom. Over all the modes, most of which carry little heat, the phonons' widths are on average 6.8% of their frequencies, and would be 2.0% without four-phonon scattering. Four-phonon collisions make 19% of the scattering of those that carry the heat.", "Half of the heat is carried by phonons below 33 cm⁻¹, and nine tenths below 90, in a spectrum that reaches 3166 and whose widest gap runs from 1605 to 3131. Half is carried by free paths of over 8.7 nm, in modes that hold 0.95% of the heat capacity. Half is carried by phonons that are faster than 1.9 km/s, and half by those that live longer than 4.2 ps. These medians follow whichever modes still carry the heat, so more scattering can raise them.", "By frequency, in steps of 20 cm⁻¹ from zero, the shares of the heat are 11, 48, 16, 12, 5, 2, 1 and 2%, with 4% above 160. By branch, counted from the lowest at each wavevector, the first 6 carry 22, 18, 34, 3, 1 and 10%, and the other 132 together 13%.", "These are the 8 modes with the largest shares of the heat on this mesh of 90 wavevectors, each with its number of equivalent wavevectors, its frequency, speed and lifetime, and their joint share: branch 3 at q = (0, 0, 1/5), ×2, 33 cm⁻¹, 3.8 km/s, 12 ps, 10.9%; branch 3 at q = (1/3, 0, 0), ×4, 31 cm⁻¹, 2.8 km/s, 7.7 ps, 9.9%; branch 3 at q = (1/3, 0, 1/5), ×8, 42 cm⁻¹, 2.8 km/s, 4.0 ps, 8.2%; branch 1 at q = (1/3, 0, 1/5), ×8, 25 cm⁻¹, 1.8 km/s, 6.2 ps, 5.1%; branch 2 at q = (1/3, 0, 0), ×4, 25 cm⁻¹, 2.1 km/s, 5.9 ps, 4.2%; branch 1 at q = (1/3, 1/3, 1/5), ×8, 27 cm⁻¹, 1.9 km/s, 4.7 ps, 3.8%; branch 1 at q = (1/3, 0, 0), ×4, 15 cm⁻¹, 1.7 km/s, 7.5 ps, 3.6%; branch 2 at q = (1/3, 0, 1/5), ×8, 28 cm⁻¹, 1.8 km/s, 3.4 ps, 2.8%. The modes nearest Γ also stand for the longer waves that the mesh misses, so their shares, and those of the lowest frequencies, depend on the mesh. The four-phonon rates are sampled at random, so the lifetime and share of a mode that is scattered mostly that way can be far off.", "It would be 15% higher without four-phonon scattering, the same with one isotope of each element, and the same by relaxation times, which treat every collision as resisting the flow. Tunnelling between modes gives 63% of it, or 0.80 W/(m K), which is left out of the shares of the heat above. Our own correction for the longest sound waves, which phono3py's mesh samples poorly, gives 8% of the conductivity. In grains of 100 nm, whose walls scatter every phonon, it is 1.20 W/(m K), or 95% as much. That includes 0.80 W/(m K) of tunnelling, which was calculated again with the walls' scattering added to the modes' widths. Of the heat in those grains, tunnelling aside, half is carried below 36 cm⁻¹ and nine tenths below 91, and the lowest three branches carry 70%. Tunnelling isn't calculated again for the mean values without four-phonon scattering and with one isotope of each element, but is held at 0.80 W/(m K).", "By the fitted force constants, the lowest optical mode at Γ is 69 cm⁻¹, moving the atoms mostly perpendicular to c, with 61% of its kinetic energy on C (28% on C4 and 17% on C2) and 32% on Rb; and the lowest mode of the waves that double the cell, at q = (1/2, 1/2, 0), is 22 cm⁻¹, moving the atoms mostly perpendicular to c, with 63% of its kinetic energy on C (24% on C3 and 18% on C4) and 30% on Rb. Under 40 cm⁻¹ the fit can be off by tens of cm⁻¹, and can hide a weak instability. A mode can be low because its atoms are heavy, so these shares needn't show which atom is held most loosely.", "At 300 K its phonons are strongly damped. Heat then also shifts their frequencies, which is left out, and can change the value by a third or more. The widths and the four-phonon share may be too high, and the conductivity too low, since the crystal has stiff bonds, with phonons up to 3166 cm⁻¹, and where such bonds swing, as in a molecular ion, this method can overstate four-phonon scattering. Hydrogen's zero-point motion is large, and its effect on the force constants is left out. In our test, r²SCAN gave LiH 1.5 times its measured conductivity, and NaH 3 times a pressed pellet's.", "In its harmonic spectrum, by frozen waves, a mode at Γ or on the zone's boundary is too soft, beside the calculation's noise, to be sure of its frequency or that it's real."]}, "run_times": {"this_property": ["Drawing of randomly displaced supercells: 4 s on 4 vCPUs (AMD EPYC).", "r²SCAN+rVV10 single point, 40 runs: from 8 s (184 atoms, 2 k-points) to 36 s (230 atoms, 2×2×2 k-mesh) on 16 vCPUs (AMD EPYC), summing to 12 min.", "r²SCAN DFPT permittivity and Born charges with their ground state (46 atoms, 3×3×3 k-mesh, further k-points of its own for the field's response): 17 s on 16 vCPUs (AMD EPYC).", "phono3py and FourPhonon, phonon Boltzmann transport with three-phonon scattering and randomly sampled four-phonon processes, after a fit of force constants to given forces (46 atoms, 90 three-phonon q-points): 5.2 min on 16 vCPUs (AMD EPYC).", "Together these used 4.6 vCPU-hours."]}}